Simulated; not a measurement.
{"kind": "the pinning of a ferroelectric domain wall by a point defect", "material": "HfO₂", "phase": "the polar orthorhombic phase (Pca2₁), with its long axis a, its polar and spacer layers of oxygen stacked along b, and its polar axis c. Its non-polar parent is taken as the cubic fluorite", "condition": "on its own relaxed lattice", "wall": "180° wall on (100), with the tetragonal pattern kept and the polar layers in register", "domains": "B is A under the operation (−a,b,−c) about a cation's site of the cubic fluorite. The tetragonal pattern is the oxygen columns' alternating shift along a.", "route": "As the wall moves, each oxygen stays within its own tetrahedron of cations.", "defect": "Nb in place of Hf, with a charge of +1", "site": "at (0, 0, 0) of the non-polar parent's cell", "method": "Plane-wave PAW DFT at 0 K, with no applied field and no zero-point energy, in our DFT code, whose builds are named with the runs below. The main method is r²SCAN+rVV10, on whose forces the structures were relaxed. The periodic cell has 192 sites and two walls, and is 42 Å long. Its vectors are held at the clean cell's, midway through a step. The defect repeats every 7.1 Å along the wall, one to 51 Å², and every energy is for that area. A uniform background balances its charge, with no correction. Its images make a charged sheet, whose field can attract a wall that is more polarisable than a domain. One wall was put at 6 places, 2.6 Å apart. At each, the defect began on its own site, wherever the switching had carried that, and its diffusion wasn't searched. Deep in a domain the defect lies 11.8 Å or more from either wall. Each time DFT relaxed it, the learned potential PET-MAD then relaxed 11 shaken copies, and DFT tried the lowest other forms that it found, and those from the wall's other places, if any. PET-MAD also relaxed up to 10 starts each time with one nearby oxygen moved by about 1 Å. DFT tried up to three low forms from those, and any like forms from the other places, short of a hop, which lowered none of the structures. A wall's stated distance leaves out any slide or lean of under a fifth of a step. At its lowest place, the host's moves and any empty site count from a clean cell whose wall lies only about there, which can shift them by 0.1 Å or more. A climbing elastic band joins each place to the next. It began on the clean wall's path, and on another too where PET-MAD found a lower one from other orders of the moving rows. The values in r²SCAN, PBEsol, LDA and HSE06 are single points on the main method's structures, stretched to each one's own lattice, which tend to agree better than separate relaxations would. Our DFT code's energies are on a shifted 2×2×1 k-mesh, at a cutoff of 540 eV (510 in HSE06). Its search for lower electronic states was on for each of those points, which were closed shells, without spin.", "numerical_checks": "For 55 cases in AlN, GaN and ZnO, a cell of 1.5 or 2 times the area, with longer columns, changed 54 bindings by 0.012 eV on average (7% of their mean size, and 0.15 eV at most, though some under 0.04 eV rose by half or more), and one by 0.22 eV, or 46% (GaN's N vacancy with a charge of +3, which took another form in the wider cell). But the barrier through the defect, less the clean wall's, fell in 46 of the 47 that have one, on average by about 100% of its mean size, and in nine enough to change its sign. For three defects in PbTiO₃, at 2.25 times the area, those two changes were 27% and 87%. For six at HfO₂'s Pbca wall, at twice the area, they were 7% and 104%, and for a charged vacancy the second changed sign. At another of HfO₂'s (010) walls three bindings fell by 8 to 38%, most for a charged vacancy that had held the wall partway through a step. So barriers, and such bindings, hold only for the cell that is named. Other walls of fluorites, and the niobates, hadn't been compared so. In 16 cases VASP's bindings on the same structures differed by 4% on average. Three times as many shaken copies changed none of 15 defects in AlN, HfO₂ and PbTiO₃ by over 1 meV, but shakes can miss a lower form altogether. Only fluorites can have had such starts, and the method says if they did. ", "series": ["The 180° wall on (100), with the tetragonal pattern kept and the polar layers in register, moving so that each oxygen stays within its own tetrahedron of cations, in HfO₂, on its own relaxed lattice, with a defect at (0, 0, 0) of the non-polar parent's cell, in a supercell of 192 sites, changing the defect", "The 180° wall on (100), with the tetragonal pattern kept and the polar layers in register, moving so that each oxygen stays within its own tetrahedron of cations, with Nb in place of a cation, with a charge of +1, at (0, 0, 0) of the non-polar parent's cell, in a supercell of 192 sites, changing the crystal"], "lab_check": "No measured wall energy, barrier or binding energy was found for HfO₂ or ZrO₂, so these values are unchecked. Of the first twelve 180° walls calculated in Hf₀.₅Zr₀.₅O₂, the main method's lowest is the one that is locally Pbca, which is the one that has been imaged (PMC8814215). That is a weak test, since earlier calculations agree. A preprint's line scans find more La at two of HfO₂'s walls than in the domains (arXiv:2603.15041), and our mark, set beforehand, was that La paired with a vacancy binds by over 0.05 eV at more than half of the walls. It does so at four of the six that were calculated, one of them by only 0.07 eV, and the other two give no binding, since the vacancy hops. That too is weak, as it tests only a sign, and our rule for telling a hop was settled after those runs.", "doubts": ["A free wall's step shifts one domain by 0.7 Å against the other. The fixed cell hinders that, which favours places midway through a step.", "Some of these results are doubtful; see the notes after them."], "frame": "The wall lies in the xy plane, with the domain A above it and B below, and a step moves it upwards, so that B grows. From the non-polar parent, A's cations are shifted against its anions towards +x, and B's towards −x, and at a 90° wall both towards +z as well. A row is a line of atoms along x.", "meanings": "The binding energy is how far the lowest of the wall's places lies below the defect deep in the domain that it prefers. It's about zero or negative for a defect that repels the wall. The highest climb is the largest rise from any place to a later one as the wall passes, where steps beyond those calculated are taken to have the clean barrier.", "binding_energy_eV": {"r²SCAN+rVV10": 0.069, "r²SCAN": 0.074, "PBEsol": 0.072, "LDA": 0.065, "HSE06": 0.082}, "energy_deep_in_B_less_that_deep_in_A_eV": {"r²SCAN+rVV10": -0.004, "r²SCAN": -0.004, "PBEsol": -0.003, "LDA": -0.003, "HSE06": -0.006}, "clean_wall's_barrier_eV": {"r²SCAN+rVV10": 0.308, "r²SCAN": 0.321, "PBEsol": 0.321, "LDA": 0.316, "HSE06": 0.337}, "barrier_of_the_step_through_the_defect_upwards_and_downwards_eV": {"r²SCAN+rVV10": [0.513, 0.516], "r²SCAN": [0.543, 0.545], "PBEsol": [0.512, 0.514], "LDA": [0.483, 0.484], "HSE06": [0.585, 0.586]}, "highest_climb_to_pass_the_defect_upwards_and_downwards_eV": {"r²SCAN+rVV10": [0.513, 0.516], "r²SCAN": [0.543, 0.545], "PBEsol": [0.512, 0.514], "LDA": [0.483, 0.484], "HSE06": [0.585, 0.586]}, "agreement": "The methods agree on the sign of the defect's binding energy to the wall, and span 21% of the largest value. The methods agree on the sign of the barrier of the step through the defect, as the mean of its two directions, less the clean wall's, and span 33% of the largest value. The methods agree on the sign of the highest climb to pass the defect, in the harder direction, less the clean wall's barrier, and span 33% of the largest value.", "as_the_wall_passes": {"states": ["defect deep in A", "wall 6.6 Å below the defect", "top of band 1", "wall 3.9 Å below the defect", "top of band 2", "wall 1.3 Å below the defect", "top of band 3", "wall 1.3 Å above the defect", "top of band 4", "wall 3.9 Å above the defect", "top of band 5", "wall 6.5 Å above the defect", "defect deep in B"], "energies_eV": {"r²SCAN+rVV10": [0.0, 0.005, 0.289, 0.02, 0.236, -0.07, 0.443, -0.073, 0.236, 0.022, 0.288, 0.003, -0.004], "r²SCAN": [0.0, 0.003, 0.3, 0.016, 0.242, -0.076, 0.466, -0.078, 0.242, 0.017, 0.299, 0.0, -0.004], "PBEsol": [0.0, 0.006, 0.303, 0.019, 0.252, -0.073, 0.439, -0.075, 0.251, 0.022, 0.302, 0.004, -0.003], "LDA": [0.0, 0.009, 0.301, 0.026, 0.26, -0.065, 0.417, -0.067, 0.26, 0.03, 0.302, 0.007, -0.003], "HSE06": [0.0, 0.003, 0.312, 0.012, 0.243, -0.087, 0.498, -0.088, 0.242, 0.014, 0.31, -0.001, -0.006]}}, "in_r²SCAN+rVV10": {"clean_wall_energy_mJ_per_m2": 276, "single_domain": {"lattice_Å": {"a": 5.231, "b": 5.018, "c": 5.043}, "change_of_polarisation_as_the_wall_passes_by_Berry_phases_µC_per_cm2": 108.0}, "deep_in_A": {"Nb in place of Hf": {"distances_to_the_nearest_counter_ions_Å": [1.9, 2.04, 2.05, 2.05, 2.07, 2.17, 2.21, 3.29], "Bader_charge": 2.89}, "furthest_move_of_a_host_atom": "O, by 0.10 Å"}, "deep_in_B": {"Nb in place of Hf": {"distances_to_the_nearest_counter_ions_Å": [1.9, 2.04, 2.05, 2.06, 2.07, 2.17, 2.21, 3.29], "Bader_charge": 2.89}, "furthest_move_of_a_host_atom": "O, by 0.11 Å"}, "at_the_lowest_of_the_wall's_places": {"Nb in place of Hf": {"distances_to_the_nearest_counter_ions_Å": [1.9, 2.0, 2.02, 2.06, 2.09, 2.2, 2.2, 3.04], "Bader_charge": 2.88}, "furthest_move_of_a_host_atom": "O, by 0.12 Å"}}, "from_the_last_filled_level_to_the_first_empty_one_on_the_k-mesh_deep_in_A_deep_in_B_and_at_the_lowest_place_eV": {"about": "The charged sheet bends the bands across this cell, which can narrow these by 1 eV or more, and in a squat cell its images can widen them. So they're neither the crystal's gap nor a lone defect's level.", "r²SCAN+rVV10": [2.89, 2.86, 2.66], "HSE06": [3.89, 3.86, 3.67], "with_the_walls_and_no_defect": {"r²SCAN+rVV10": 4.85, "HSE06": 6.02}}, "structure_in_r²SCAN+rVV10": {"about": "The atoms within 3.9 Å of the defect at the lowest of the wall's places, in Å from it.", "atoms": ["Nb 0.000 0.000 0.000", "O -1.056 -1.298 0.896", "O 1.605 -1.055 -0.560", "O -1.210 1.303 -0.949", "O 1.374 0.820 1.302", "O -0.708 -0.992 -1.692", "O -1.059 1.106 1.576", "O 1.258 1.317 -1.232", "O 1.532 -1.719 1.986", "Hf 2.492 2.299 0.314", "Hf 2.507 -0.032 -2.305", "Hf -2.529 -0.042 -2.291", "Hf -2.143 -0.320 2.661", "Hf -2.545 2.334 0.367", "Hf 0.011 2.339 -2.630", "O -3.350 -1.091 -0.610", "Hf 0.349 2.003 2.968", "Hf 2.498 -2.684 0.367", "Hf -2.551 -2.719 0.314", "Hf 0.011 -2.701 -2.628"]}, "notes_on_the_results": {"doubts": ["The clean barrier in this cell is 12% below that of the same wall in its narrowest cell, for equal areas."]}, "run_times": ["r²SCAN+rVV10 relaxation of the unit cell in our DFT code, with starts or steps proposed by the learned potential PET-MAD, and its Berry phases (12 atoms): 73 s on 8 vCPUs (AMD EPYC).", "r²SCAN+rVV10 relaxations and elastic bands of a clean wall in our DFT code, with starts or steps proposed by the learned potential PET-MAD (96 atoms): 3,454 s on 8 vCPUs (AMD EPYC).", "r²SCAN+rVV10 single points in our DFT code, with a search for lower electronic states (96 atoms): 697 s on 8 vCPUs (AMD EPYC).", "r²SCAN+rVV10 relaxations and elastic bands of the clean wall in the defect's cell, in our DFT code, with starts or steps proposed by the learned potential PET-MAD (192 atoms): 2,606 s on 32 vCPUs (AMD EPYC).", "r²SCAN+rVV10 relaxations of the defect with the wall at one place, in our DFT code, with starts or steps proposed by the learned potential PET-MAD, 8 runs (192 atoms): 375 to 1,036 s each on 16 vCPUs (AMD EPYC, Intel Xeon).", "r²SCAN+rVV10 relaxations in our DFT code, where the defect's forms at the wall's places differed, from each other's: 8 s on 16 vCPUs (AMD EPYC).", "a search by the learned potential PET-MAD for forms of the defect with one anion moved far, and r²SCAN+rVV10 relaxations in our DFT code of any low ones, 8 runs: 77 to 300 s each on 16 vCPUs (AMD EPYC, Intel Xeon).", "r²SCAN+rVV10 elastic bands of one step of the wall, in our DFT code, with starts or steps proposed by the learned potential PET-MAD, 5 runs (192 atoms): 1,285 to 1,866 s each on 16 vCPUs (AMD EPYC, Intel Xeon).", "r²SCAN+rVV10 single points in our DFT code, with a search for lower electronic states, 2 runs (192 atoms): 1,169 to 4,321 s each on 16 vCPUs (AMD EPYC, Intel Xeon).", "r²SCAN relaxation of the unit cell in our DFT code, with starts or steps proposed by the learned potential PET-MAD, and its Berry phases (12 atoms): 61 s on 8 vCPUs (AMD EPYC).", "r²SCAN single points in our DFT code, with a search for lower electronic states, 2 runs (192 atoms): 1,146 to 4,762 s each on 16 vCPUs (AMD EPYC, Intel Xeon).", "PBEsol relaxation of the unit cell in our DFT code, with starts or steps proposed by the learned potential PET-MAD, and its Berry phases (12 atoms): 63 s on 8 vCPUs (AMD EPYC).", "PBEsol single points in our DFT code, with a search for lower electronic states, 2 runs (192 atoms): 296 to 1,191 s each on 16 vCPUs (AMD EPYC, AMD EPYC 9755).", "LDA relaxation of the unit cell in our DFT code, with starts or steps proposed by the learned potential PET-MAD, and its Berry phases (12 atoms): 55 s on 8 vCPUs (AMD EPYC).", "LDA single points in our DFT code, with a search for lower electronic states, 2 runs (192 atoms): 282 to 1,087 s each on 16 vCPUs (AMD EPYC).", "HSE06 relaxation of the unit cell in our DFT code, with starts or steps proposed by the learned potential PET-MAD (12 atoms): 63 s on 8 vCPUs (AMD EPYC).", "HSE06 single points in our DFT code, with a search for lower electronic states, 2 runs (192 atoms): 195 to 353 s each on one H100."]}